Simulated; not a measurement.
{"property": "adsorption energy", "adsorbate": "ZrCl4", "adsorbate_name": "zirconium tetrachloride", "adsorbate_formula": "Cl4Zr", "surface": "bare Au(111)", "series": ["Adsorption of the compounds MCl4 on bare Au(111), changing the central atom M", "Adsorption of ZrCl4 on the close-packed faces of bare metals, changing the metal"], "definition": "The energy of the slab with one adsorbate, less those of the relaxed clean slab and the free adsorbate, so that a negative one means binding. It has no zero-point, thermal or spin–orbit term.", "method": "Plane-wave PAW DFT, with a dipole correction and Gaussian smearing of 0.2 eV, extrapolated to none. r²SCAN+rVV10 relaxed the slabs at a cutoff of 570 eV with a shifted 2×2 mesh, and their energies are single points with a shifted 4×4 mesh. rev-vdW-DF2 and vdW-DF2 each relaxed the lowest structure and its references again, with no search of its own (so a looser form may be lower in it) and with the slab scaled to its own lattice, at 510 eV (570 for vdW-DF2). The free adsorbate is in a box, at Γ with 0.01 eV of smearing. The DFT code's cutoffs are the middle of a smooth edge, and its single points have its search for lower electronic states. The slab's runs have no spin.", "slab": "The slab was cut from the bulk crystal, with 4 atomic layers. The lowest 2 are held at the bulk's places. Its cell has 64 Au, and one adsorbate on one side, which is 0.86 per nm².", "search": "The learned potential PET-MAD with D3 and another learned potential proposed poses from 208 starts and 48 further moves. DFT took a few steps in 10 trials, and went on to relax 4. The search was for the whole molecule, and didn't look for its reactions, whose products may lie much lower. Starts were put in contact, so a barrier may lie between the gas and a structure here.", "known_errors": "Against 16 measured energies of NH₃ and small organic molecules on Cu, Ag, Au and Pt, r²SCAN+rVV10 failed our check. It missed them by 0.22 eV on average (31% of their mean), always binding too strongly, and changes between like cases by 0.22 eV (42%). The other methods' errors in the energies were 11% in rev-vdW-DF2, 34% in vdW-DF2 and 55% in RPBE (4 cases). None of those adsorbates had Cl or Zr. Against the RPA on its own structures, on Cu, Ru, Mo and TiN, r²SCAN+rVV10 bound molecules more strongly by 0.42 eV on average (44%, in 38 cases), and atoms and radicals by 0.45 eV (12%, in 17). rev-vdW-DF2 did so by 21% and 13%. In 70 random cases, two searches that were at least as thorough as this one differed by over 0.05 eV in five (by up to 1.2 eV, or about 50%), and in a sixth only one of them found a minimum with the molecule whole. So a lower structure is missed in a few per cent or more. In 25 cases, 1.3 to 2 times the area moved the energy by 0.02 eV on average (1%), and 0.19 at most. On ten metallic faces two more held layers moved CO's and O's energies by 0.06 eV on average (2%), and by 0.13 at most.", "notes": ["The slab lacks the real face's herringbone reconstruction."], "adsorption_energy_eV": {"r²SCAN+rVV10": -0.78, "rev-vdW-DF2": -0.46, "vdW-DF2": -0.44}, "agreement": "The 3 functionals agree on the sign. They span 0.34 eV, or 44% of r²SCAN+rVV10's value.", "log10_of_the_desorption_rate_per_s": {"about": "Only an estimate, which takes the binding energy for the barrier. Its prefactor of 1e16 per second is assumed, and could be off by two or three powers of ten. Each 0.1 eV of error in the energy is about another, and r²SCAN+rVV10 mostly binds too strongly, so the true rate is probably higher, and may lie outside the range. A reaction may come first.", "150 °C": {"r²SCAN+rVV10": 7, "range_over_the_functionals": [7, 11]}, "300 °C": {"r²SCAN+rVV10": 9, "range_over_the_functionals": [9, 12]}}, "in_r²SCAN+rVV10": {"geometry": {"about": "A bond here is a distance within 0.4 Å of the sum of two covalent radii, or 0.3 Å with H.", "binding": "Its Zr is bonded to 2 Au of the surface; 2 of its Cl are each bonded to 1 Au of the surface.", "bonds_to_the_surface": {"adsorbate Zr (which had bonds to 4 Cl) to surface Au": {"ang": [2.83, 3.19], "bond_index_ICOBI": [0.42, 0.15]}, "adsorbate Cl (which had bonds to 1 Zr) to surface Au": {"ang": [2.65, 2.66], "bond_index_ICOBI": [0.12, 0.12]}}, "height_of_its_lowest_Cl_over_the_outermost_Au_ang": 2.62, "its_most_changed_bonds_free_and_adsorbed_ang": {"Zr–Cl": [[2.323, 2.485], [2.323, 2.482], [2.324, 2.348], [2.323, 2.333]]}, "largest_move_in_the_slab_but_for_H_ang": {"Au": 0.05}, "shortest_distance_to_its_periodic_images_ang": 7.7}, "parts_of_the_energy_eV": {"straining_the_slab": 0.04, "straining_the_adsorbate": 1.61, "joining_the_two_in_those_shapes": -2.43}, "rVV10's_term_within_the_whole_eV": -0.66, "bader_charges_e": {"net_on_the_adsorbate's_atoms": 0.01, "at_its_closest_bonds_before_and_after": {"adsorbate Zr (which had bonds to 4 Cl)": [2.35, 2.31], "adsorbate Cl (which had bonds to 1 Zr)": [-0.59, -0.58], "surface Au": [-0.03, -0.3]}}, "dipole_of_the_free_adsorbate_debye": 0.01, "work_function_clean_and_covered_eV": [5.26, 5.8], "d_band_centre_of_the_clean_site_from_the_fermi_level_eV": {"Au": -3.66}, "vibrations": {"about": "Harmonic and unscaled. The slab is fixed but for atoms bonded to the adsorbate (unless 6.5 or more times as heavy as their partner), so some modes are partly the slab's. The zero-point change is with all of it fixed. The adsorbed list has only modes with over 12% of their kinetic energy on the adsorbate. Modes against the surface are rough, and those under 100 cm⁻¹ aren't listed.", "free_per_cm": [425, 423, 422, 373, 105, 104, 104], "adsorbed_per_cm": [395, 368, 283, 265, 175, 171, 132, 131, 101, 101], "change_of_zero_point_energy_on_adsorption_eV": 0.0}, "other_relaxed_structures": [{"binding": "Its Zr is bonded to 1 Au of the surface.", "closest_bonds": ["adsorbate Zr (which had bonds to 4 Cl) to surface Au, 3.09 Å"], "energy_from_the_same_zero_eV": -0.74}, {"binding": "Its Zr is bonded to 1 Au of the surface; 2 of its Cl are each bonded to 1 Au of the surface.", "closest_bonds": ["adsorbate Zr (which had bonds to 4 Cl) to surface Au, 2.76 Å", "adsorbate Cl (which had bonds to 1 Zr) to surface Au, 2.68 Å"], "energy_from_the_same_zero_eV": -0.73}, {"binding": "No atom of it is within bonding distance of the surface, and it has no ordinary hydrogen bond.", "energy_from_the_same_zero_eV": -0.69}], "structure": {"about": "In Å, from the slab's nearest atom, with z along the outward normal.", "cell_ang": [[11.597, 0.0, 0.0], [-5.799, 10.044, 0.0], [0.0, 0.0, 28.0]], "adsorbate": ["Zr 2.04 -1.61 2.66", "Cl -0.14 -0.42 2.62", "Cl 1.20 -3.04 4.29", "Cl 4.15 -2.90 2.62", "Cl 3.15 0.32 3.40"], "nearest_atoms_of_the_slab": ["Au 0.00 0.00 0.00", "Au 4.42 -2.54 0.00", "Au 1.48 -2.57 0.05", "Au 2.94 -0.03 0.03", "Au -1.44 -2.57 -0.02", "Au 2.90 -5.09 -0.02", "Au 5.85 -5.07 -0.02", "Au -2.90 -0.04 -0.02", "Au 7.30 -2.55 -0.01", "Au -1.44 2.50 -0.01"]}}, "as_the_other_functionals_relaxed_it": {"rev-vdW-DF2": {"lattice_longer_by_percent": 0.8, "bond_from_its_Zr_to_Au_ang": 2.88}, "vdW-DF2": {"lattice_longer_by_percent": 6.2, "binding": "No atom of it is within bonding distance of the surface, and it has no ordinary hydrogen bond.", "distance_from_its_Zr_to_Au_ang": 4.31}}, "orbital_levels_from_the_vacuum_eV": {"about": "An empty level within 1.2 eV of the vacuum is left out.", "r²SCAN+rVV10": {"free_adsorbate": {"highest_filled": -8.67, "lowest_empty": -3.37}}}, "runs_below": "They are those on the slab with its adsorbate, and any that ran out of memory. The references' had like inputs, and are left out with their warnings. The first steps were stopped after six on purpose, which the DFT code can call a failure.", "run_times": ["relaxations with a learned potential, and not DFT (69 atoms): 13 s on one shared H100.", "search for poses with the learned potential PET-MAD-S 1.6.0 and D3 (69 atoms): 551 s on 16 vCPUs (Intel Xeon).", "r²SCAN+rVV10 first steps from several poses in the DFT code, 3 runs (69 atoms): 487 to 878 s each on 8 vCPUs (AMD EPYC).", "r²SCAN+rVV10 relaxation, 3 runs (69 atoms): 124 to 326 s each on 8 vCPUs (Intel Xeon).", "r²SCAN+rVV10 forces at displaced structures, for vibrations, in the DFT code (69 atoms): 11,553 s on 8 vCPUs (Intel Xeon).", "r²SCAN+rVV10 single point, 4 runs (69 atoms): 323 to 1,009 s each on 16 vCPUs (AMD EPYC, Intel Xeon).", "rev-vdW-DF2 relaxation (69 atoms): 224 s on 8 vCPUs (AMD EPYC).", "rev-vdW-DF2 single point (69 atoms): 78 s on 16 vCPUs (AMD EPYC).", "vdW-DF2 relaxation (69 atoms): 1,005 s on 8 vCPUs (AMD EPYC).", "vdW-DF2 single point (69 atoms): 135 s on 16 vCPUs (Intel Xeon)."]}